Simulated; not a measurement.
{"formula": "Na4Ca2SnP4", "space_group": "Cc", "property": "band gap", "method": {"name": "HSE06, without phonons or spin–orbit coupling, but for the values that name the coupling", "program": "dft", "known_error": "In our tests on 150 semiconductors to which it gave 1 to 4 eV, HSE06 missed the measured gap by 0.3 eV on average, and was up to about 1 eV too narrow in ionic ones."}, "notes": ["The change that spin–orbit coupling makes to the gap is from HSE06 made self-consistent with it."], "structure": {"cell": {"a": 9.33, "b": 16.184, "c": 7.074, "beta": 92.34}, "sites": [["Na", "4a", 0, 0.0726, 0], ["Na", "4a", 0.0786, 0.4241, 0.5525], ["Na", "4a", 0.0862, 0.231, 0.6968], ["Na", "4a", 0.2945, 0.3556, 0.0249], ["Ca", "4a", 0.2838, 0.0265, 0.6963], ["Ca", "4a", 0.4967, 0.236, 0.7055], ["Sn", "4a", 0.296, 0.1671, 0.3157], ["P", "4a", 0.0058, 0.4107, 0.955], ["P", "4a", 0.0725, 0.0916, 0.4075], ["P", "4a", 0.2843, 0.3114, 0.4295], ["P", "4a", 0.294, 0.1617, 0.96]], "relaxed_in": "r²SCAN+rVV10", "starting_structure": "a calculated one from the Materials Project"}, "values": {"band_gap_eV": 1.56, "gap_type": "direct", "valence_top_at": "Γ", "conduction_bottom_at": "Γ", "least_direct_gap_eV": 1.56, "band_gap_with_spin_orbit_eV": 1.56, "least_direct_gap_with_spin_orbit_eV": 1.56}, "ground_state": {"method": "r²SCAN+rVV10", "program": "dft", "energy_above_hull_meV_per_atom": 0, "band_gap_eV": 1.12, "band_gap_with_spin_orbit_eV": 1.12, "magnetic_order": "none"}, "run_times": {"this_property": ["HSE06 single point with band energies (22 atoms, 36 k-points, bands at 5 k-points): 38 s on 32 vCPUs (Intel Xeon).", "HSE06 single point (22 atoms, 6 k-points): 19 s on 16 vCPUs (Intel Xeon).", "HSE06+SOC single point (22 atoms, 6 k-points): 2.5 min on 16 vCPUs (Intel Xeon).", "Together these used 65 vCPU-minutes."]}}